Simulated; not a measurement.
{"property": "adsorption energy", "adsorbate": "AsH3", "adsorbate_name": "arsine", "adsorbate_formula": "H3As", "surface": "bare Al(111)", "series": ["Adsorption of the hydrides of Ge, As, Se and Br on bare Al(111), changing the element", "Adsorption of the hydrides of group 15 on bare Al(111), changing the element", "Adsorption of AsH3 on the close-packed faces of bare metals, changing the metal"], "definition": "The energy of the slab with one adsorbate, less those of the relaxed clean slab and the free adsorbate, so that a negative one means binding. It has no zero-point, thermal or spin–orbit term.", "method": "Plane-wave PAW DFT, with a dipole correction and Gaussian smearing of 0.2 eV, extrapolated to none. r²SCAN+rVV10 relaxed the slabs at a cutoff of 570 eV with a shifted 2×2 mesh, and their energies are single points with a Γ-centred 3×3 mesh. rev-vdW-DF2, vdW-DF2 and RPBE each relaxed the lowest structure and its references again, with no search of its own (so a looser form may be lower in it) and with the slab scaled to its own lattice, at 510 eV (570 for vdW-DF2). The free adsorbate is in a box, at Γ with 0.01 eV of smearing. The DFT code's cutoffs are the middle of a smooth edge, and its single points have its search for lower electronic states. The slab's runs have no spin.", "slab": "The slab was cut from the bulk crystal, with 4 atomic layers. The lowest 2 are held at the bulk's places. Its cell has 64 Al, and one adsorbate on one side, which is 0.91 per nm².", "search": "The learned potential PET-MAD with D3 and another learned potential proposed poses from 208 starts and 48 further moves. DFT took a few steps in 10 trials, and went on to relax 4. The search was for the whole molecule, and didn't look for its reactions, whose products may lie much lower. Starts were put in contact, so a barrier may lie between the gas and a structure here.", "known_errors": "Against 16 measured energies of NH₃ and small organic molecules on Cu, Ag, Au and Pt, r²SCAN+rVV10 failed our check. It missed them by 0.22 eV on average (31% of their mean), always binding too strongly, and changes between like cases by 0.22 eV (42%). The other methods' errors in the energies were 11% in rev-vdW-DF2, 34% in vdW-DF2 and 55% in RPBE (4 cases). None of those adsorbates had As. Against the RPA on its own structures, on Cu, Ru, Mo and TiN, r²SCAN+rVV10 bound molecules more strongly by 0.42 eV on average (44%, in 38 cases), and atoms and radicals by 0.45 eV (12%, in 17). rev-vdW-DF2 did so by 21% and 13%. In 70 random cases, two searches that were at least as thorough as this one differed by over 0.05 eV in five (by up to 1.2 eV, or about 50%), and in a sixth only one of them found a minimum with the molecule whole. So a lower structure is missed in a few per cent or more. In 25 cases, 1.3 to 2 times the area moved the energy by 0.02 eV on average (1%), and 0.19 at most. On ten metallic faces two more held layers moved CO's and O's energies by 0.06 eV on average (2%), and by 0.13 at most.", "doubts": ["Some of these results are doubtful; see the notes after them."], "adsorption_energy_eV": {"r²SCAN+rVV10": -0.31, "rev-vdW-DF2": -0.28, "vdW-DF2": -0.18, "RPBE": -0.03}, "agreement": "The 4 functionals agree on the sign. They span 0.28 eV, or 90% of r²SCAN+rVV10's value.", "in_r²SCAN+rVV10": {"geometry": {"about": "A bond here is a distance within 0.4 Å of the sum of two covalent radii, or 0.3 Å with H.", "binding": "Its As is bonded to 1 Al of the surface.", "bonds_to_the_surface": {"adsorbate As (which had bonds to 3 H) to surface Al": {"ang": [2.74], "bond_index_ICOBI": [0.41]}}, "height_of_its_lowest_As_over_the_outermost_Al_ang": 2.81, "its_most_changed_bonds_free_and_adsorbed_ang": {"As–H": [[1.516, 1.512], [1.516, 1.512], [1.516, 1.512]]}, "angles_free_and_adsorbed_deg": {"at its bonded As": [[91.4, 91.4, 91.5], [96.1, 96.2, 96.2]]}, "largest_move_in_the_slab_but_for_H_ang": {"Al": 0.07}, "shortest_distance_to_its_periodic_images_ang": 9.03}, "parts_of_the_energy_eV": {"straining_the_slab": 0.01, "straining_the_adsorbate": 0.04, "joining_the_two_in_those_shapes": -0.36}, "rVV10's_term_within_the_whole_eV": -0.16, "bader_charges_e": {"warning": "Some basins in these runs were ill defined or lay off the nuclei, so these charges are less sure than usual.", "net_on_the_adsorbate's_atoms": -0.07, "at_its_closest_bonds_before_and_after": {"adsorbate As (which had bonds to 3 H)": [0.75, 0.6], "surface Al": [0.01, 0.3]}}, "dipole_of_the_free_adsorbate_debye": 0.24, "work_function_clean_and_covered_eV": [4.17, 3.66], "vibrations": {"about": "Harmonic and unscaled. The slab is fixed but for atoms bonded to the adsorbate (unless 6.5 or more times as heavy as their partner), so some modes are partly the slab's. The zero-point change is with all of it fixed. The adsorbed list has only modes with over 12% of their kinetic energy on the adsorbate, so it may lack the Al–As stretching against the surface, in which mostly the slab's lighter atom moves. Modes against the surface are rough, and those under 100 cm⁻¹ aren't listed.", "free_per_cm": [2204, 2204, 2187, 1021, 1020, 929], "adsorbed_per_cm": [2200, 2196, 2173, 983, 983, 873, 235, 231, 201, 199], "change_of_zero_point_energy_on_adsorption_eV": 0.03}, "other_relaxed_structures": [{"binding": "No atom of it is within bonding distance of the surface, and it has no ordinary hydrogen bond.", "energy_from_the_same_zero_eV": -0.21}], "structure": {"about": "In Å, from the slab's nearest atom, with z along the outward normal.", "cell_ang": [[11.281, 0.0, 0.0], [-5.641, 9.77, 0.0], [0.0, 0.0, 24.0]], "adsorbate": ["As 0.01 -0.01 2.74", "H 0.00 -1.31 3.51", "H 1.15 0.62 3.51", "H -1.10 0.65 3.53"], "nearest_atoms_of_the_slab": ["Al 0.00 0.00 0.00", "Al 1.42 -2.45 -0.08", "Al 2.83 0.00 -0.08", "Al -2.83 0.00 -0.09", "Al -1.42 2.45 -0.09", "Al -1.42 -2.45 -0.11", "Al 1.41 2.45 -0.11", "Al 0.00 -4.89 -0.06", "Al 4.23 2.44 -0.06", "Al -4.23 2.44 -0.05"]}}, "as_the_other_functionals_relaxed_it": {"rev-vdW-DF2": {"lattice_longer_by_percent": 1.3, "binding": "Its As is near enough to the surface's Al for a long or partial bond.", "distance_from_its_As_to_Al_ang": 2.83}, "vdW-DF2": {"lattice_longer_by_percent": 2.6, "binding": "No atom of it is within bonding distance of the surface, and it has no ordinary hydrogen bond.", "distance_from_its_As_to_Al_ang": 3.79}, "RPBE": {"lattice_longer_by_percent": 1.9, "binding": "No atom of it is within bonding distance of the surface, and it has no ordinary hydrogen bond.", "distance_from_its_As_to_Al_ang": 5.25}}, "orbital_levels_from_the_vacuum_eV": {"about": "An empty level within 1.2 eV of the vacuum is left out.", "r²SCAN+rVV10": {"free_adsorbate": {"highest_filled": -7.06}}}, "notes_on_the_results": {"doubts": ["In RPBE, the DFT code gave the warning density_in_vacuum for the slab with the adsorbate."]}, "runs_below": "They are those on the slab with its adsorbate, and any that ran out of memory. The references' had like inputs, and are left out with their warnings. The first steps were stopped after six on purpose, which the DFT code can call a failure.", "run_times": ["relaxations with a learned potential, and not DFT (68 atoms): 13 s on one shared H100.", "search for poses with the learned potential PET-MAD-S 1.6.0 and D3 (68 atoms): 504 s on 16 vCPUs (Intel Xeon).", "r²SCAN+rVV10 first steps from several poses in the DFT code, 3 runs (68 atoms): 133 to 284 s each on 8 vCPUs (AMD EPYC).", "r²SCAN+rVV10 relaxation, 4 runs (68 atoms): 26 to 119 s each on 8 vCPUs (AMD EPYC, Intel Xeon).", "r²SCAN+rVV10 forces at displaced structures, for vibrations, in the DFT code (68 atoms): 554 s on 8 vCPUs (AMD EPYC).", "r²SCAN+rVV10 single point, 2 runs (68 atoms): 61 to 153 s each on 8 vCPUs (AMD EPYC).", "rev-vdW-DF2 relaxation (68 atoms): 35 s on 8 vCPUs (AMD EPYC).", "rev-vdW-DF2 single point (68 atoms): 74 s on 8 vCPUs (Intel Xeon).", "vdW-DF2 relaxation (68 atoms): 127 s on 8 vCPUs (Intel Xeon).", "vdW-DF2 single point (68 atoms): 125 s on 8 vCPUs (Intel Xeon).", "RPBE relaxation (68 atoms): 73 s on 8 vCPUs (AMD EPYC).", "RPBE single point (68 atoms): 99 s on 8 vCPUs (Intel Xeon)."]}